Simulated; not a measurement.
{"formula": "GeN4H10F6", "space_group": "P2_1/c", "property": "band gap under pressure", "method": {"name": "r²SCAN+rVV10, from cells of slightly less and more volume with the shape and atoms relaxed, at 0 K", "program": "dft", "known_error": "In our tests of r²SCAN on nine mostly stiff crystals without moments, the gap's dE/d ln V was on average 1.0 eV from the measured one and its dE/dP 7 meV per GPa, though a soft crystal's error per GPa can be many times that."}, "notes": ["Its molecules, chains or layers are only weakly bound to one another, so the modulus, and any slope per GPa, is rough.", "The remaining notes are on the crystal's structure and ground state.", "In a crystal of molecules, the gap in r²SCAN+rVV10 was typically 35 to 45% narrower than by G₀W₀ in our tests."], "structure": {"cell": {"a": 5.869, "b": 5.096, "c": 11.541, "beta": 110.27}, "sites": [["Ge", "2a", 0, 0, 0], ["N", "4e", 0.3108, 0.0994, 0.7779], ["N", "4e", 0.4102, 0.1618, 0.3419], ["H", "4e", 0.1563, 0.1427, 0.7048], ["H", "4e", 0.2672, 0.5348, 0.3332], ["H", "4e", 0.2776, 0.0798, 0.3683], ["H", "4e", 0.4344, 0.0143, 0.7405], ["H", "4e", 0.4546, 0.7171, 0.0792], ["F", "4e", 0.0787, 0.6953, 0.6376], ["F", "4e", 0.1234, 0.7487, 0.4232], ["F", "4e", 0.2934, 0.152, 0.0565]], "relaxed_in": "r²SCAN+rVV10", "starting_structure": "a calculated one from the Materials Project"}, "values": {"gap_slope_with_pressure_meV_per_GPa": -44.7, "gap_slope_with_log_volume_eV": 1.27, "least_direct_gap_slope_with_log_volume_eV": 1.27, "hydrostatic_bulk_modulus_GPa": 28.3}, "ground_state": {"method": "r²SCAN+rVV10", "program": "dft", "energy_above_hull_meV_per_atom": 128, "band_gap_eV": 5.69, "magnetic_order": "none"}, "notes_on_the_results": {"notes": ["With 2% less and more volume (steps of 0.02 in ln V), and the shape and atoms relaxed, the pressure changes by +0.61 and −0.52 GPa, which is a bulk modulus of 28.3 GPa. Each 1% of volume changes a by 0.23%, b by 0.51% and c by 0.21%, and the angles too.", "The r²SCAN+rVV10 gap changes by −25 meV when squeezed and by +26 meV when stretched, so dE/d ln V is 1.27 eV and dE/dP is −44.7 meV per GPa.", "The gap stays direct, so the least direct gap has nearly the same slope."]}, "run_times": {"this_property": ["r²SCAN+rVV10 relaxation in a fixed cell, 7 runs (42 atoms, 140 k-points): from 10 s (2 steps) to 46 s (6 steps) on 16 vCPUs, summing to 3.8 min.", "r²SCAN+rVV10 single point with band energies, 3 runs (42 atoms, 32 k-points, bands at 43 k-points): 10 to 21 s each on 16 vCPUs (Intel Xeon), summing to 42 s.", "Together these used 71 vCPU-minutes."]}}